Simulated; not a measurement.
{"formula": "TiPdGe", "space_group": "P6_3mc", "property": "orbital make-up of the electronic states", "method": {"name": "r²SCAN, with Löwdin's projections of the states", "program": "our DFT code", "known_error": "In our tests on 61 crystals, our DFT code and VASP agreed within 0.05 eV on a centre and 1 point on a share nine times in ten, but another choice of orbitals often changes a share by 10 to 60% of itself, and typically moves a centre by 0.1 eV, or by 0.3 for an early metal's d and 0.7 for a metal's p."}, "notes": ["Our DFT code projects the states on free atoms' orbitals, made orthogonal by Löwdin's method, and our own script averages over energy, so counts and shares are approximate.", "A shell's centre is the mean energy of the middle 80% of its filled states, over all its element's atoms, and its marks are the means around their 10% and 90% points. Its count includes its share of the bonds, so a formally empty shell has one too.", "Energies are from the Fermi level, and states are counted down to −12 eV, or −17 for Ti 3d, Ge 4s and Ge 4p. A shell may have gaps between its marks, so its centre is a mean and needn't be a level. Weight in a distant band can pull a mark far out, and the centre too.", "Densities of states are of both spins, and are converged to about 5%, except beside narrow peaks and in dips. Those at the Fermi level are averaged over about 0.1 eV, so beside a steep edge they take in its tail.", "The rest of the states lies in shells that aren't named, such as most elements' outer s, or in no orbital, as between the atoms. Most metals' empty p shells aren't projected on, so their neighbours' counts and shares take in part of that weight."], "caution": "The crystal's structure or ground state is in some doubt; see the notes after the results.", "structure": {"cell": {"a": 4.202, "c": 6.245}, "sites": [["Ti", "2a", 0, 0, 0], ["Pd", "2b", "1/3", "2/3", 0.1868], ["Ge", "2b", "1/3", "2/3", 0.7795]], "relaxed_in": "r²SCAN", "starting_structure": "a calculated one from the Open Quantum Materials Database"}, "values": {"filled_shells": {"Ti 3d": {"electrons_per_atom": 2.8, "centre_eV": -1.92, "lower_mark_eV": -5.4, "upper_mark_eV": -0.4}, "Pd 4d": {"electrons_per_atom": 9.2, "centre_eV": -4.15, "lower_mark_eV": -5.5, "upper_mark_eV": -2.2}, "Ge 4s": {"electrons_per_atom": 1.4, "centre_eV": -9.41, "lower_mark_eV": -10.5, "upper_mark_eV": -4.1}, "Ge 4p": {"electrons_per_atom": 3.2, "centre_eV": -3.5, "lower_mark_eV": -5.8, "upper_mark_eV": -0.9}}, "states_at_the_fermi_level_per_eV_per_atom": 0.22, "mean_states_per_eV_per_atom_in_ranges_from_the_fermi_level": {"−1.5 to 0 eV": 0.61, "−0.3 to 0 eV": 0.31, "0 to 0.3 eV": 0.22, "0 to 1.5 eV": 0.99}, "shares_at_the_fermi_level_percent": {"Ti 3d": 64, "Pd 4d": 18, "Ge 4p": 14, "Ge 4s": 1, "the rest": 3}, "states_at_the_fermi_level_per_eV_per_atom_of_its_element": {"Ti 3d": 0.43, "Pd 4d": 0.12, "Ge 4s": 0.004, "Ge 4p": 0.097}}, "ground_state": {"method": "r²SCAN", "program": "our DFT code", "energy_above_hull_meV_per_atom": 76, "magnetic_order": "antiferromagnetic"}, "notes_on_the_results": {"notes": ["Within 1.5 eV of the Fermi level the density of states, per eV and atom and averaged over about 0.1 eV, is highest (1.69) at +1.30 eV. Within 1.5 eV of the Fermi level it is lowest (0.21) at +0.10 eV.", "The remaining notes are on the crystal's structure and ground state.", "The crystal lies 76 meV per atom above another structure of this formula, one from the Materials Project in space group Pnma.", "Only some starts reach its moments, and DFT often gives such a metal moments that the real one lacks, so this one's may not be real."]}, "run_times": {"this_property": ["Our DFT code, r²SCAN single point with density of states (12 atoms, 270 k-points, 1,584-point k-mesh for the density of states, spin-polarised): 2.0 min on 16 vCPUs (Intel Xeon)."]}}